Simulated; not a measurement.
{"material": "amorphous SiO₂/largely crystalline HfO₂ with an oxide layer of 50% P and 50% V, at 10.9×10¹⁴ cations/cm²", "family": "thinner and thicker dipole layers between amorphous silica and largely crystalline hafnia", "design": {"dopant": "P", "codopant": "V", "share": 50, "cations": 12}, "added_cations_1e14_per_cm2": {"P": 5.44, "V": 5.44}, "method": "Learned potentials made this structure. NEP89 quenched the two films, and PET-MAD relaxed them, and then, with every mass set to 25 u, melted the middle of the stack at 5000 K, held it at 3200 K for 4.5 ps, cooled it to 1400 K in 9 ps and then to 100 K, and relaxed it. r²SCAN at 500 eV (PAW, Γ point, dipole correction) then relaxed it for up to 12 steps, towards 0.12 eV/Å. Atoms tagged 0 stayed where the potentials put them, and those tagged 2 moved as one body. The undoped stacks' and crystalline oxides' values were calculated beforehand in the DFT code, with the same PAW files. A threshold shift is the vacuum step of a blank, which is the same stack with a layer of HfO₂, less this stack's. In trials with P alone, at eight cations a cell, no chain of bonds joined the silica to the hafnia in 3 of 16 cells. The shift of such a cell is that of two separate faces with the oxide between them, and not of a bonded gate stack. The blank's layer has as many cations as this one. What HSE06 adds to the blank is taken from a blank with eight. No cell was tested for whether bonds still join the silica to the hafnia.", "check_against_measurements": "At this dose the method failed its check. With La, Al and Y, mean shifts from the blank were 0.37 V off, where predicting no shift gives 0.29, though the three came out in the measured order. From the stack with no layer, which wasn't the check's zero, they were 0.20 V off. The measured values were interpolated or scaled from other doses, and the other elements and quantities are unchecked at this one. No measured shift was compared for P. No measured shift was compared for V.", "limits": "There is no silicon channel, gate metal or fixed charge, and the layer was put at the interface by hand. The potentials have no explicit long-range electrostatics. PET-MAD's energies favour large dipoles more than r²SCAN's do, so it probably exaggerates differences between layers. The slab's free faces can set its gap. The melt's height is fixed by an assumed volume for each oxide, which the added thickness mostly repeats.", "note": "This is one small glass. Its step scatters from glass to glass by 0.6 to 1.2 V, depending on the layer, so only the mean of many is a prediction. A state's shares are as the DFT code divides it among the atoms, and another division would give other shares.", "zero_of_the_shifts": "The blank only adds HfO₂ to HfO₂, which should shift nothing, yet its vacuum step lies 0.41 ± 0.05 V from that of the stack with no layer, for an unknown cause. So the zero of these shifts is unsure by about that much, and those from the blank were mostly more negative than the measured ones.", "r2SCAN": {"vacuum_step_hafnia_less_silica_eV": -0.911, "slab_gap_eV": 2.037, "highest_filled_state_shares": {"Si": 0.0, "O": 0.94, "Hf": 0.05, "V": 0.01, "P": 0.0}, "lowest_empty_state_shares": {"Si": 0.03, "O": 0.23, "Hf": 0.01, "V": 0.73, "P": 0.0}, "threshold_shift_V": -0.673, "largest_force_left_eV_per_angstrom": 1.297, "dopants": {"P": {"effective_coordination_number": 3.9, "oxygen_bond_angstrom": 1.537, "share_of_its_oxygens_on_Si": 0.22, "share_of_its_oxygens_on_Hf": 0.48}, "V": {"effective_coordination_number": 3.81, "oxygen_bond_angstrom": 1.735, "share_of_its_oxygens_on_Si": 0.08, "share_of_its_oxygens_on_Hf": 0.6}}, "Si_O_Si_bridges": 44, "oxygens_on_one_Si": 8, "O_O_bonds": 0}, "structure_from_the_learned_potentials": {"cell_angstrom": [10.5, 10.5, 32.0], "elements": "Si Si O O O O O Si O O Si O O O Si O O O Si O O Si Si O O O O Si O O O O Si O Si O Si O Si O O O O O Si O Si Si Si O O Si Si O O O O O O Si O O O O O Si O Si Si O Si O O O O Hf O Hf Hf Hf O O O O O O Hf Hf Hf O O O Hf Hf Hf O O O O O Hf O O O O Hf Hf O O Hf O Hf O O O Hf Hf O O O Hf Hf O O Hf O Hf Hf O Hf O Hf O O O O O O O O O O O O O O O O V O O O O V O O V O O O P P O O P O V O P O V V O O O O O O P P O O O O O O", "tags": "000111010100000011001001000110110001111011011111100000000101101100010110222122122112112112122112112122221111222212121212121111222122111111112222111111111111111111111111111111111111111111", "positions_angstrom": [[7.484, 8.54, 6.234], [7.099, 0.85, 6.222], [1.597, 6.34, 5.891], [5.82, 0.395, 12.067], [4.747, 4.59, 12.278], [9.711, 8.486, 11.169], [4.735, 9.194, 8.9], [2.384, 9.168, 13.13], [6.748, 2.186, 5.356], [0.759, 9.548, 13.111], [2.865, 2.581, 6.359], [6.34, 3.605, 7.466], [8.898, 7.745, 6.28], [1.711, 3.65, 5.922], [1.023, 4.974, 6.533], [5.766, 0.5, 7.122], [4.152, 6.526, 10.691], [8.366, 6.474, 11.517], [5.43, 6.338, 5.997], [4.28, 2.982, 5.719], [8.532, 0.315, 11.449], [6.027, 9.98, 8.372], [9.657, 0.68, 8.052], [10.481, 2.666, 11.788], [5.428, 6.012, 7.612], [2.886, 7.628, 7.848], [1.308, 4.886, 8.135], [3.693, 3.703, 13.156], [1.535, 6.301, 10.414], [9.919, 5.189, 6.341], [6.685, 0.16, 9.663], [2.14, 4.011, 12.774], [6.574, 5.019, 8.249], [10.076, 2.051, 8.847], [5.82, 3.424, 5.926], [1.782, 2.73, 10.115], [7.017, 10.289, 11.195], [4.028, 2.15, 12.881], [2.728, 7.223, 10.997], [6.456, 7.503, 5.568], [4.002, 1.387, 10.338], [0.562, 0.431, 10.716], [7.07, 8.876, 7.782], [2.584, 7.663, 12.554], [4.848, 5.053, 10.705], [6.251, 5.056, 9.854], [0.538, 3.678, 12.954], [4.291, 0.918, 11.889], [9.73, 10.035, 10.648], [3.097, 2.569, 7.958], [2.08, 8.963, 5.762], [1.762, 10.338, 6.593], [2.645, 7.499, 6.244], [8.332, 1.097, 7.242], [2.472, 10.2, 8.036], [7.482, 9.965, 5.422], [10.321, 6.966, 8.292], [2.572, 8.642, 10.222], [4.007, 6.961, 5.554], [0.549, 5.828, 9.243], [3.327, 10.217, 12.382], [2.395, 1.121, 5.838], [9.39, 9.955, 9.069], [3.968, 4.008, 9.87], [0.201, 0.15, 6.922], [9.241, 6.435, 7.171], [7.943, 5.784, 7.862], [0.388, 2.022, 10.349], [3.154, 8.936, 8.77], [10.324, 8.432, 15.737], [3.26, 2.623, 9.543], [5.884, 4.93, 5.27], [5.561, 4.173, 24.714], [5.563, 7.674, 24.707], [8.088, 0.68, 24.908], [5.334, 7.529, 22.47], [8.086, 7.678, 24.905], [4.304, 0.674, 26.291], [0.084, 0.824, 22.636], [9.554, 4.176, 26.303], [2.834, 7.67, 24.898], [4.657, 3.714, 20.436], [1.478, 5.959, 23.023], [0.314, 0.686, 24.71], [2.276, 10.132, 19.411], [3.362, 5.753, 19.344], [4.306, 4.172, 26.297], [2.666, 6.189, 21.102], [9.146, 4.217, 19.083], [5.594, 2.426, 26.671], [4.982, 1.029, 18.67], [0.31, 4.174, 24.72], [9.554, 7.677, 26.292], [7.309, 7.61, 19.4], [5.659, 4.314, 22.564], [3.155, 2.42, 26.726], [7.746, 2.27, 16.438], [1.268, 2.37, 23.082], [0.346, 9.428, 26.654], [8.577, 0.408, 21.731], [1.723, 9.424, 25.187], [0.312, 7.672, 24.709], [2.838, 0.677, 24.901], [3.156, 9.422, 26.712], [4.195, 2.748, 22.727], [5.13, 0.88, 22.626], [0.282, 4.222, 22.46], [10.452, 4.464, 20.488], [8.405, 5.932, 26.725], [9.558, 0.678, 26.295], [5.565, 0.684, 24.712], [1.718, 2.424, 25.2], [8.263, 5.937, 19.001], [5.594, 9.425, 26.659], [5.63, 5.143, 16.453], [6.97, 5.926, 25.196], [4.957, 5.023, 18.476], [8.086, 4.177, 24.917], [7.263, 3.985, 21.243], [3.156, 5.927, 26.723], [10.466, 7.407, 22.635], [6.973, 9.428, 25.195], [6.634, 5.949, 23.189], [8.421, 8.627, 17.953], [2.713, 9.478, 21.359], [6.683, 2.344, 23.068], [4.303, 7.671, 26.286], [1.718, 5.921, 25.199], [8.407, 9.427, 26.723], [0.467, 2.434, 16.309], [0.345, 5.928, 26.671], [6.97, 2.428, 25.202], [1.494, 9.717, 22.96], [9.475, 5.788, 22.635], [4.399, 9.494, 22.726], [3.502, 0.927, 21.4], [1.262, 7.737, 21.12], [6.943, 9.325, 22.861], [7.337, 0.832, 18.493], [0.615, 0.823, 20.681], [8.406, 2.426, 26.73], [5.594, 5.925, 26.663], [0.346, 2.424, 26.674], [2.835, 4.173, 24.914], [2.38, 2.21, 19.601], [2.46, 2.332, 16.022], [4.823, 7.544, 15.449], [5.01, 2.236, 16.22], [0.684, 9.613, 14.887], [2.429, 9.291, 14.795], [7.204, 8.645, 11.453], [8.573, 8.389, 21.083], [8.665, 2.384, 19.947], [3.341, 2.822, 21.047], [6.191, 9.467, 19.772], [10.209, 5.081, 12.549], [6.496, 2.138, 17.412], [0.712, 1.202, 18.102], [9.331, 2.638, 22.487], [0.183, 0.594, 15.44], [8.501, 7.946, 12.053], [9.072, 5.035, 11.459], [10.149, 3.782, 17.459], [8.079, 3.988, 11.584], [3.769, 3.124, 16.11], [3.606, 4.017, 17.336], [5.916, 6.795, 16.328], [7.808, 9.856, 15.705], [1.485, 0.944, 19.375], [5.722, 6.981, 18.157], [8.523, 8.559, 16.258], [7.898, 2.429, 21.422], [0.247, 3.23, 14.462], [3.877, 3.948, 14.77], [3.802, 7.846, 21.076], [6.301, 1.195, 20.848], [9.84, 5.046, 10.062], [8.682, 8.101, 13.485], [6.148, 0.434, 19.414], [8.31, 9.459, 22.139], [6.244, 6.908, 20.873], [2.262, 4.086, 21.456], [4.201, 5.776, 22.449], [9.47, 9.267, 23.147], [7.594, 7.115, 15.864], [6.534, 3.541, 18.402]]}, "structure_after_r2SCAN": {"cell_angstrom": [10.5, 10.5, 32.0], "elements": "Si Si O O O O O Si O O Si O O O Si O O O Si O O Si Si O O O O Si O O O O Si O Si O Si O Si O O O O O Si O Si Si Si O O Si Si O O O O O O Si O O O O O Si O Si Si O Si O O O O Hf O Hf Hf Hf O O O O O O Hf Hf Hf O O O Hf Hf Hf O O O O O Hf O O O O Hf Hf O O Hf O Hf O O O Hf Hf O O O Hf Hf O O Hf O Hf Hf O Hf O Hf O O O O O O O O O O O O O O O O V O O O O V O O V O O O P P O O P O V O P O V V O O O O O O P P O O O O O O", "tags": "000111010100000011001001000110110001111011011111100000000101101100010110222122122112112112122112112122221111222212121212121111222122111111112222111111111111111111111111111111111111111111", "positions_angstrom": [[7.484, 8.54, 6.234], [7.099, 0.85, 6.222], [1.597, 6.34, 5.891], [5.793, 0.383, 12.072], [4.789, 4.66, 12.216], [9.708, 8.488, 11.091], [4.735, 9.194, 8.9], [2.308, 9.214, 13.096], [6.748, 2.186, 5.356], [0.697, 9.629, 13.012], [2.865, 2.581, 6.359], [6.34, 3.605, 7.466], [8.898, 7.745, 6.28], [1.711, 3.65, 5.922], [1.023, 4.974, 6.533], [5.766, 0.5, 7.122], [4.098, 6.541, 10.626], [8.357, 6.466, 11.306], [5.43, 6.338, 5.997], [4.28, 2.982, 5.719], [8.536, 0.31, 11.463], [6.027, 9.98, 8.372], [9.657, 0.68, 8.052], [10.475, 2.71, 11.717], [5.428, 6.012, 7.612], [2.886, 7.628, 7.848], [1.308, 4.886, 8.135], [3.675, 3.785, 13.003], [1.485, 6.331, 10.418], [9.919, 5.189, 6.341], [6.696, 0.093, 9.694], [2.159, 4.15, 12.519], [6.574, 5.019, 8.249], [10.076, 2.051, 8.847], [5.82, 3.424, 5.926], [1.814, 2.7, 10.102], [7.02, 10.273, 11.245], [3.98, 2.223, 12.746], [2.691, 7.243, 10.988], [6.456, 7.503, 5.568], [4.021, 1.334, 10.279], [0.569, 0.438, 10.693], [7.07, 8.876, 7.782], [2.554, 7.702, 12.541], [4.838, 5.088, 10.649], [6.25, 5.098, 9.838], [0.585, 3.77, 12.801], [4.271, 0.927, 11.855], [9.729, 10.056, 10.645], [3.097, 2.569, 7.958], [2.08, 8.963, 5.762], [1.762, 10.338, 6.593], [2.645, 7.499, 6.244], [8.332, 1.097, 7.242], [2.472, 10.2, 8.036], [7.482, 9.965, 5.422], [10.321, 6.966, 8.292], [2.543, 8.66, 10.213], [4.007, 6.961, 5.554], [0.55, 5.825, 9.225], [3.282, 10.258, 12.376], [2.395, 1.121, 5.838], [9.38, 9.968, 9.068], [3.996, 3.98, 9.859], [0.201, 0.15, 6.922], [9.241, 6.435, 7.171], [7.943, 5.784, 7.862], [0.405, 2.025, 10.314], [3.154, 8.936, 8.77], [10.128, 8.524, 15.564], [3.287, 2.595, 9.531], [5.884, 4.93, 5.27], [5.914, 4.503, 24.281], [5.917, 8.004, 24.275], [8.442, 1.01, 24.475], [5.713, 7.872, 22.023], [8.439, 8.008, 24.472], [4.658, 1.003, 25.858], [0.403, 1.139, 22.25], [9.908, 4.506, 25.87], [3.188, 8.0, 24.466], [4.899, 3.963, 19.934], [1.865, 6.304, 22.593], [0.667, 1.016, 24.277], [2.747, 10.419, 18.96], [3.466, 6.047, 18.87], [4.659, 4.501, 25.864], [3.013, 6.537, 20.676], [9.352, 4.62, 18.722], [5.948, 2.755, 26.238], [5.289, 1.463, 18.216], [0.664, 4.504, 24.287], [9.908, 8.007, 25.859], [7.604, 7.987, 18.859], [6.032, 4.647, 22.142], [3.508, 2.749, 26.293], [7.96, 2.475, 15.882], [1.627, 2.668, 22.62], [0.7, 9.758, 26.221], [8.886, 0.811, 21.396], [2.076, 9.754, 24.754], [0.666, 8.002, 24.277], [3.192, 1.007, 24.468], [3.509, 9.751, 26.279], [4.53, 3.087, 22.303], [5.48, 1.213, 22.187], [0.621, 4.556, 22.013], [10.708, 4.741, 20.071], [8.758, 6.262, 26.292], [9.911, 1.008, 25.862], [5.919, 1.014, 24.279], [2.072, 2.754, 24.767], [8.798, 6.461, 18.553], [5.948, 9.755, 26.226], [4.828, 5.93, 16.077], [7.324, 6.256, 24.764], [4.986, 5.243, 18.001], [8.44, 4.507, 24.484], [7.563, 4.308, 20.728], [3.51, 6.256, 26.29], [10.89, 7.756, 22.222], [7.327, 9.758, 24.762], [7.001, 6.257, 22.75], [7.779, 8.739, 16.878], [3.062, 9.79, 20.963], [7.034, 2.682, 22.622], [4.657, 8.001, 25.854], [2.072, 6.251, 24.766], [8.761, 9.757, 26.29], [0.62, 2.512, 16.129], [0.698, 6.258, 26.238], [7.324, 2.758, 24.769], [1.839, 9.991, 22.586], [9.86, 6.172, 22.178], [4.744, 9.828, 22.302], [3.855, 1.246, 20.989], [1.631, 8.086, 20.67], [7.298, 9.613, 22.365], [7.633, 1.217, 18.024], [0.994, 0.841, 20.353], [8.76, 2.756, 26.298], [5.948, 6.255, 26.23], [0.7, 2.753, 26.241], [3.188, 4.503, 24.481], [2.544, 2.485, 19.298], [2.634, 2.174, 15.749], [4.721, 8.601, 15.768], [5.247, 2.353, 15.704], [0.547, 9.692, 14.802], [2.271, 9.307, 14.749], [7.236, 8.632, 11.586], [8.873, 8.971, 20.378], [8.991, 2.67, 19.506], [3.626, 3.132, 20.665], [6.423, 9.832, 19.216], [10.154, 5.117, 12.442], [6.739, 2.451, 16.898], [0.915, 1.322, 17.84], [9.686, 2.984, 22.041], [0.079, 0.709, 15.318], [8.56, 7.869, 11.967], [9.048, 5.013, 11.336], [10.311, 3.945, 17.16], [8.051, 3.972, 11.461], [3.882, 3.052, 15.837], [3.789, 3.829, 17.129], [5.722, 7.393, 16.127], [7.856, 9.987, 14.554], [1.816, 1.13, 19.04], [6.011, 7.038, 17.925], [8.234, 8.596, 15.228], [8.248, 2.745, 20.979], [0.422, 3.336, 14.311], [3.781, 4.042, 14.604], [4.172, 8.174, 20.633], [6.636, 1.513, 20.39], [9.857, 4.975, 9.976], [8.934, 7.805, 13.376], [6.438, 0.81, 18.942], [8.634, 9.816, 21.605], [6.726, 7.386, 20.483], [2.565, 4.441, 21.031], [4.604, 6.079, 21.93], [9.79, 9.537, 22.597], [7.011, 7.323, 14.873], [6.77, 3.975, 17.723]]}, "run_times": ["melt and quench of 2 cells with the learned potential PET-MAD, 64 runs (186 atoms): 2,482 to 6,458 s each on 4 vCPUs (AMD EPYC, Intel Xeon).", "r²SCAN relaxation, 127 runs (186 atoms): 178 to 1,046 s each on 16 vCPUs (AMD EPYC, Intel Xeon).", "HSE06 single point, 4 runs (186 atoms): 775 to 1,343 s each on 16 vCPUs (AMD EPYC, Intel Xeon)."]}